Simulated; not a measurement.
{"formula": "BiMoO4Cl", "space_group": "C2/m", "property": "band gap", "method": {"name": "HSE06, without phonons or spin–orbit coupling, but for the values that name the coupling", "program": "dft"}, "notes": ["The change that spin–orbit coupling makes to the gap is from HSE06 made self-consistent with it.", "Coordinates of k are in the reciprocal axes of the conventional cell."], "values": {"band_gap_eV": 4.33, "gap_type": "indirect", "valence_top_at": "Γ", "conduction_bottom_at": "zone-boundary point k = (1, 0, 0)", "least_direct_gap_eV": 4.36, "least_direct_gap_at": "zone-boundary point k = (1, 0, 0)", "band_gap_with_spin_orbit_eV": 3.82, "least_direct_gap_with_spin_orbit_eV": 3.86}, "structure": {"cell": {"a": 10.488, "b": 7.433, "c": 7.096, "beta": 107.79}, "sites": [["Bi", "4i", 0.2163, 0, 0.1395], ["Mo", "4i", 0.3632, 0, 0.7303], ["O", "4i", 0.3026, 0, 0.469], ["O", "4i", 0.4624, 0, 0.1952], ["O", "8j", 0.1988, 0.3104, 0.1722], ["Cl", "4i", 0.0049, 0, 0.7581]], "relaxed_in": "r²SCAN", "starting_structure": "a calculated one from the Alexandria database"}, "ground_state": {"method": "r²SCAN", "program": "dft", "energy_above_hull_meV_per_atom": 8, "band_gap_eV": 3.58, "band_gap_with_spin_orbit_eV": 3.13, "magnetic_order": "none"}, "notes_on_the_results": {"on_the_method": {"known_error": "In our tests on 35 oxides of early transition metals to which it gave over 4 eV, HSE06's gap was always wider than the measured one, mostly an edge of absorption, by 1.0 eV on average."}}, "run_times": {"this_property": ["HSE06 single point with band energies, 2 runs (14 atoms): 15 s (18 k-points, bands at 1 k-point) and 24 s (3×3×3 k-mesh, bands at 5 k-points) on 16 vCPUs (Intel Xeon).", "HSE06+SOC single point with band energies (14 atoms, 18 k-points, bands at 1 k-point): 73 s on 16 vCPUs (Intel Xeon).", "Together these used 30 vCPU-minutes."]}}